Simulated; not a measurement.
{"formula": "SiS2", "space_group": "Ibam", "property": "orbital make-up of the electronic states", "method": {"name": "r²SCAN+rVV10, with Löwdin's projections of the states", "program": "our DFT code", "known_error": "In our tests on 61 crystals, our DFT code and VASP agreed within 0.05 eV on a centre and 1 point on a share nine times in ten, but another choice of orbitals often changes a share by 10 to 60% of itself, and typically moves a centre by 0.1 eV, or by 0.3 for an early metal's d and 0.7 for a metal's p."}, "notes": ["Our DFT code projects the states on free atoms' orbitals, made orthogonal by Löwdin's method, and our own script averages over energy, so counts and shares are approximate.", "A shell's centre is the mean energy of the middle 80% of its filled states, over all its element's atoms, and its marks are the means around their 10% and 90% points. Its count includes its share of the bonds, so a formally empty shell has one too.", "Energies are from the valence-band top, and states are counted down to −17 eV. A shell may have gaps between its marks, so its centre is a mean and needn't be a level. Weight in a distant band can pull a mark far out, and the centre too.", "The shares of the highest filled and the lowest empty state are means over any states that are degenerate with them. Those within 0.3 eV can differ, since a flatter band nearby can outweigh that state.", "The remaining notes are on the crystal's structure and ground state.", "The crystal lies 7 meV per atom above another structure of this formula, one from the Materials Project in space group P2_1/c, whose strongest bonds, judged by their lengths, form layers.", "A real form can lie above another if it is made at high pressure or temperature. DFT can also misrank two forms, as r²SCAN puts rutile above anatase, and hcp Co above bcc.", "The gap in r²SCAN+rVV10 is typically 20 to 30% too narrow, by our tests."], "caution": "Some of these results are doubtful; see the notes after them.", "structure": {"cell": {"a": 5.535, "b": 9.546, "c": 5.524}, "sites": [["Si", "4a", 0, 0, 0.25], ["S", "8j", 0.211, 0.1184, 0]], "relaxed_in": "r²SCAN+rVV10", "starting_structure": "a calculated one from the Alexandria database"}, "values": {"filled_shells": {"Si 3p": {"electrons_per_atom": 2.1, "centre_eV": null, "lower_mark_eV": null, "upper_mark_eV": -2.4}, "S 3p": {"electrons_per_atom": 4.5, "centre_eV": -2.58, "lower_mark_eV": -5.9, "upper_mark_eV": -0.7}}, "shares_within_0.3_eV_of_the_valence_band_top_percent": {"S 3p": 99, "the rest": 1}, "shares_within_0.3_eV_of_the_conduction_band_bottom_percent": {"S 3p": 41, "Si 3p": 14, "the rest": 45}, "shares_of_the_highest_filled_state_percent": {"S 3p": 99, "the rest": 1}, "shares_of_the_lowest_empty_state_percent": {"S 3p": 42, "Si 3p": 12, "the rest": 46}}, "ground_state": {"method": "r²SCAN+rVV10", "program": "our DFT code", "energy_above_hull_meV_per_atom": 7, "magnetic_order": "none"}, "notes_on_the_results": {"notes": ["Part of Si 3p lies far down, among the s bands, which pull its lower mark down to −13.5 eV, and can pull its centre too, which comes out at −6.83 eV, so neither is given as a value.", "The rest of the states lies in shells that aren't named, such as most elements' outer s, or in no orbital, as between the atoms. At the conduction-band bottom it is so large that the named shells are a poor description.", "The remaining notes are on the crystal's structure and ground state.", "The crystal's relaxation moved far from the starting structure."]}, "run_times": {"this_property": ["Our DFT code, r²SCAN+rVV10 single point with density of states (6 atoms, 6×6×6 k-mesh, 12×12×12 k-mesh for the density of states): 13 s on 16 vCPUs (AMD EPYC)."]}}